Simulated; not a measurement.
{"series": "on β-Si₃N₄(0001) with 6.0 NH₂ and 6.0 NH per nm²: MnL₂ binds at N–H and loses L as HL", "what_changes": "the ligand L", "about": "These values are gathered from the members' own records, and the series may have further members that aren't given here. A pair of members is compared in the methods that have both. The methods disagree on it if two put it in opposite orders, each by more than any stated margin, and it's otherwise too close to tell if one is within that margin. Signs are counted likewise. A percentage is null where the mean size is within the margin. Agreement between methods doesn't show that they're right.", "quantities": [{"quantity": "the barrier from the lowest earlier minimum on the surface to the saddle, in eV", "methods_and_checks": [{"for": ["Cp", "iPr-amd"], "about": "Plane-wave PAW DFT on slabs in the DFT code, with no zero-point terms. A learned potential proposed the structures, r²SCAN+rVV10 converged them, and any other method is a single point on those. This sort of step missed our check against measurements. Against 4 measured apparent activation energies, of silanes with silica's OH and of water with Al–CH₃, with zero-point terms added, r²SCAN+rVV10 was off by 0.27 eV on average (31% of their mean size), and too low in 2. On the same structures the error was 0.26 eV (30%) in HSE06-D3(BJ), 0.28 eV (33%) in rev-vdW-DF2, 0.48 eV (56%) in RPBE. Of 5 differences over 0.3 eV between those cases, r²SCAN+rVV10 had the right sign in 3, and was off by 0.45 eV (55%) on average. One reference was measured in supercritical CO₂, and one is our slope through two measured rates. No barrier of a metal precursor, or on a nitride, was checked. As a rough test of energies, one molecule's ligand exchanges in r²SCAN+rVV10 released this share of a whole cycle's measured heat, which includes the film's condensation: 72% for Al₂O₃. RPBE has no dispersion term, so can put a state that dispersion binds, as it does a large adsorbed molecule, far too high. The methods' agreement is therefore also counted without it."}, {"for": ["EtCp"], "about": "Plane-wave PAW DFT on slabs in the DFT code, with no zero-point terms. A learned potential proposed the structures, r²SCAN+rVV10 converged them, and any other method is a single point on those. This sort of step missed our check against measurements. Against 4 measured apparent activation energies, of silanes with silica's OH and of water with Al–CH₃, with zero-point terms added, r²SCAN+rVV10 was off by 0.27 eV on average (31% of their mean size), and too low in 2. On the same structures the error was 0.26 eV (30%) in HSE06-D3(BJ), 0.28 eV (33%) in rev-vdW-DF2, 0.48 eV (56%) in RPBE. Of 5 differences over 0.3 eV between those cases, r²SCAN+rVV10 had the right sign in 3, and was off by 0.45 eV (55%) on average. One reference was measured in supercritical CO₂, and one is our slope through two measured rates. No barrier of a metal precursor, or on a nitride, was checked. As a rough test of energies, one molecule's ligand exchanges in r²SCAN+rVV10 released this share of a whole cycle's measured heat, which includes the film's condensation: 72% for Al₂O₃. RPBE has no dispersion term, so can put a state that dispersion binds, as it does a large adsorbed molecule, far too high. The methods' agreement is therefore also counted without it. A value “on a cluster” is a hybrid's on the slab, corrected to the named method on a cluster that is cut from it, and so isn't independent of that hybrid's."}], "members": [{"member": "Cp", "r²SCAN+rVV10": 1.27, "HSE06-D3(BJ)": 1.33, "rev-vdW-DF2": 1.18, "RPBE": 1.23, "ωB97M-V": 1.45}, {"member": "EtCp", "note": "Its value was withheld."}, {"member": "iPr-amd", "note": "Its own record lists a doubt. Its path starts with a bond already parted, so its barrier may be only a later part's.", "r²SCAN+rVV10": 0.44, "HSE06-D3(BJ)": 0.51, "rev-vdW-DF2": 0.47, "RPBE": 0.99, "ωB97M-V": 0.53}], "agreement": {"margin": 0.03, "all methods but RPBE": {"on_each_member's_sign": {"agree": 2, "disagree": 0}, "on_each_pair's_order": {"agree": 1, "disagree": 0}}, "all methods": {"on_each_member's_sign": {"agree": 2, "disagree": 0}, "on_each_pair's_order": {"agree": 1, "disagree": 0}}, "HSE06-D3(BJ) against r²SCAN+rVV10": {"on_each_member's_sign": {"agree": 2, "disagree": 0}, "on_each_pair's_order": {"agree": 1, "disagree": 0}, "mean_difference": 0.065, "mean_absolute_difference_as_percent_of_the_mean_size": 7.6, "mean_absolute_difference_in_changes_between_members_as_percent_of_their_mean_size": 1.2}, "rev-vdW-DF2 against r²SCAN+rVV10": {"on_each_member's_sign": {"agree": 2, "disagree": 0}, "on_each_pair's_order": {"agree": 1, "disagree": 0}, "mean_difference": -0.03, "mean_absolute_difference_as_percent_of_the_mean_size": 7.0, "mean_absolute_difference_in_changes_between_members_as_percent_of_their_mean_size": 14.5}, "ωB97M-V against r²SCAN+rVV10": {"on_each_member's_sign": {"agree": 2, "disagree": 0}, "on_each_pair's_order": {"agree": 1, "disagree": 0}, "mean_difference": 0.135, "mean_absolute_difference_as_percent_of_the_mean_size": 15.8, "mean_absolute_difference_in_changes_between_members_as_percent_of_their_mean_size": 10.8}, "RPBE against r²SCAN+rVV10": {"on_each_member's_sign": {"agree": 2, "disagree": 0}, "on_each_pair's_order": {"agree": 1, "disagree": 0}, "mean_difference": 0.255, "mean_absolute_difference_as_percent_of_the_mean_size": 34.5, "mean_absolute_difference_in_changes_between_members_as_percent_of_their_mean_size": 71.1}}}, {"quantity": "the largest rise on the whole way from the reactants to the products, any desorption included, in eV", "methods_and_checks": [{"for": ["Cp", "iPr-amd"], "about": "Plane-wave PAW DFT on slabs in the DFT code, with no zero-point terms. A learned potential proposed the structures, r²SCAN+rVV10 converged them, and any other method is a single point on those. This sort of step missed our check against measurements. Against 4 measured apparent activation energies, of silanes with silica's OH and of water with Al–CH₃, with zero-point terms added, r²SCAN+rVV10 was off by 0.27 eV on average (31% of their mean size), and too low in 2. On the same structures the error was 0.26 eV (30%) in HSE06-D3(BJ), 0.28 eV (33%) in rev-vdW-DF2, 0.48 eV (56%) in RPBE. Of 5 differences over 0.3 eV between those cases, r²SCAN+rVV10 had the right sign in 3, and was off by 0.45 eV (55%) on average. One reference was measured in supercritical CO₂, and one is our slope through two measured rates. No barrier of a metal precursor, or on a nitride, was checked. As a rough test of energies, one molecule's ligand exchanges in r²SCAN+rVV10 released this share of a whole cycle's measured heat, which includes the film's condensation: 72% for Al₂O₃. RPBE has no dispersion term, so can put a state that dispersion binds, as it does a large adsorbed molecule, far too high. The methods' agreement is therefore also counted without it."}, {"for": ["EtCp"], "about": "Plane-wave PAW DFT on slabs in the DFT code, with no zero-point terms. A learned potential proposed the structures, r²SCAN+rVV10 converged them, and any other method is a single point on those. This sort of step missed our check against measurements. Against 4 measured apparent activation energies, of silanes with silica's OH and of water with Al–CH₃, with zero-point terms added, r²SCAN+rVV10 was off by 0.27 eV on average (31% of their mean size), and too low in 2. On the same structures the error was 0.26 eV (30%) in HSE06-D3(BJ), 0.28 eV (33%) in rev-vdW-DF2, 0.48 eV (56%) in RPBE. Of 5 differences over 0.3 eV between those cases, r²SCAN+rVV10 had the right sign in 3, and was off by 0.45 eV (55%) on average. One reference was measured in supercritical CO₂, and one is our slope through two measured rates. No barrier of a metal precursor, or on a nitride, was checked. As a rough test of energies, one molecule's ligand exchanges in r²SCAN+rVV10 released this share of a whole cycle's measured heat, which includes the film's condensation: 72% for Al₂O₃. RPBE has no dispersion term, so can put a state that dispersion binds, as it does a large adsorbed molecule, far too high. The methods' agreement is therefore also counted without it. A value “on a cluster” is a hybrid's on the slab, corrected to the named method on a cluster that is cut from it, and so isn't independent of that hybrid's."}], "members": [{"member": "Cp", "r²SCAN+rVV10": 1.27, "HSE06-D3(BJ)": 1.33, "rev-vdW-DF2": 1.18, "RPBE": 1.75, "ωB97M-V": 1.45}, {"member": "EtCp", "note": "Its value was withheld."}, {"member": "iPr-amd", "note": "Its own record lists a doubt. Its path starts with a bond already parted, so its barrier may be only a later part's.", "r²SCAN+rVV10": 1.26, "HSE06-D3(BJ)": 1.27, "rev-vdW-DF2": 1.05, "RPBE": 2.5, "ωB97M-V": 1.39}], "agreement": {"margin": 0.03, "all methods but RPBE": {"on_each_member's_sign": {"agree": 2, "disagree": 0}, "on_each_pair's_order": {"agree": 0, "disagree": 0, "too_close_to_tell": 1}}, "all methods": {"on_each_member's_sign": {"agree": 2, "disagree": 0}, "on_each_pair's_order": {"agree": 0, "disagree": 1}}, "HSE06-D3(BJ) against r²SCAN+rVV10": {"on_each_member's_sign": {"agree": 2, "disagree": 0}, "on_each_pair's_order": {"agree": 0, "disagree": 0, "too_close_to_tell": 1}, "mean_difference": 0.035, "mean_absolute_difference_as_percent_of_the_mean_size": 2.8, "mean_absolute_difference_in_changes_between_members_as_percent_of_their_mean_size": null}, "rev-vdW-DF2 against r²SCAN+rVV10": {"on_each_member's_sign": {"agree": 2, "disagree": 0}, "on_each_pair's_order": {"agree": 0, "disagree": 0, "too_close_to_tell": 1}, "mean_difference": -0.15, "mean_absolute_difference_as_percent_of_the_mean_size": 11.9, "mean_absolute_difference_in_changes_between_members_as_percent_of_their_mean_size": null}, "ωB97M-V against r²SCAN+rVV10": {"on_each_member's_sign": {"agree": 2, "disagree": 0}, "on_each_pair's_order": {"agree": 0, "disagree": 0, "too_close_to_tell": 1}, "mean_difference": 0.155, "mean_absolute_difference_as_percent_of_the_mean_size": 12.3, "mean_absolute_difference_in_changes_between_members_as_percent_of_their_mean_size": null}, "RPBE against r²SCAN+rVV10": {"on_each_member's_sign": {"agree": 2, "disagree": 0}, "on_each_pair's_order": {"agree": 0, "disagree": 0, "too_close_to_tell": 1}, "mean_difference": 0.86, "mean_absolute_difference_as_percent_of_the_mean_size": 68.0, "mean_absolute_difference_in_changes_between_members_as_percent_of_their_mean_size": null}}}, {"quantity": "the saddle's energy from the gas, in eV", "methods_and_checks": [{"for": ["Cp", "iPr-amd"], "about": "Plane-wave PAW DFT on slabs in the DFT code, with no zero-point terms. A learned potential proposed the structures, r²SCAN+rVV10 converged them, and any other method is a single point on those. This sort of step missed our check against measurements. Against 4 measured apparent activation energies, of silanes with silica's OH and of water with Al–CH₃, with zero-point terms added, r²SCAN+rVV10 was off by 0.27 eV on average (31% of their mean size), and too low in 2. On the same structures the error was 0.26 eV (30%) in HSE06-D3(BJ), 0.28 eV (33%) in rev-vdW-DF2, 0.48 eV (56%) in RPBE. Of 5 differences over 0.3 eV between those cases, r²SCAN+rVV10 had the right sign in 3, and was off by 0.45 eV (55%) on average. One reference was measured in supercritical CO₂, and one is our slope through two measured rates. No barrier of a metal precursor, or on a nitride, was checked. As a rough test of energies, one molecule's ligand exchanges in r²SCAN+rVV10 released this share of a whole cycle's measured heat, which includes the film's condensation: 72% for Al₂O₃. RPBE has no dispersion term, so can put a state that dispersion binds, as it does a large adsorbed molecule, far too high. The methods' agreement is therefore also counted without it."}, {"for": ["EtCp"], "about": "Plane-wave PAW DFT on slabs in the DFT code, with no zero-point terms. A learned potential proposed the structures, r²SCAN+rVV10 converged them, and any other method is a single point on those. This sort of step missed our check against measurements. Against 4 measured apparent activation energies, of silanes with silica's OH and of water with Al–CH₃, with zero-point terms added, r²SCAN+rVV10 was off by 0.27 eV on average (31% of their mean size), and too low in 2. On the same structures the error was 0.26 eV (30%) in HSE06-D3(BJ), 0.28 eV (33%) in rev-vdW-DF2, 0.48 eV (56%) in RPBE. Of 5 differences over 0.3 eV between those cases, r²SCAN+rVV10 had the right sign in 3, and was off by 0.45 eV (55%) on average. One reference was measured in supercritical CO₂, and one is our slope through two measured rates. No barrier of a metal precursor, or on a nitride, was checked. As a rough test of energies, one molecule's ligand exchanges in r²SCAN+rVV10 released this share of a whole cycle's measured heat, which includes the film's condensation: 72% for Al₂O₃. RPBE has no dispersion term, so can put a state that dispersion binds, as it does a large adsorbed molecule, far too high. The methods' agreement is therefore also counted without it. A value “on a cluster” is a hybrid's on the slab, corrected to the named method on a cluster that is cut from it, and so isn't independent of that hybrid's."}], "members": [{"member": "Cp", "r²SCAN+rVV10": 0.42, "HSE06-D3(BJ)": 0.29, "rev-vdW-DF2": 0.5, "RPBE": 1.75, "ωB97M-V": 0.58}, {"member": "EtCp", "note": "Its own record lists a doubt.", "r²SCAN+rVV10": 0.32, "HSE06-D3(BJ)": 0.19, "rev-vdW-DF2": 0.42, "RPBE": 1.88}, {"member": "iPr-amd", "note": "Its own record lists a doubt. Its path starts with a bond already parted, so its barrier may be only a later part's.", "r²SCAN+rVV10": -0.59, "HSE06-D3(BJ)": -0.65, "rev-vdW-DF2": -0.23, "RPBE": 2.5, "ωB97M-V": -0.75}], "agreement": {"margin": 0.03, "all methods but RPBE": {"on_each_member's_sign": {"agree": 3, "disagree": 0}, "on_each_pair's_order": {"agree": 3, "disagree": 0}}, "all methods": {"on_each_member's_sign": {"agree": 2, "disagree": 1}, "on_each_pair's_order": {"agree": 0, "disagree": 3}}, "HSE06-D3(BJ) against r²SCAN+rVV10": {"on_each_member's_sign": {"agree": 3, "disagree": 0}, "on_each_pair's_order": {"agree": 3, "disagree": 0}, "mean_difference": -0.107, "mean_absolute_difference_as_percent_of_the_mean_size": 24.1, "mean_absolute_difference_in_changes_between_members_as_percent_of_their_mean_size": 6.9}, "rev-vdW-DF2 against r²SCAN+rVV10": {"on_each_member's_sign": {"agree": 3, "disagree": 0}, "on_each_pair's_order": {"agree": 3, "disagree": 0}, "mean_difference": 0.18, "mean_absolute_difference_as_percent_of_the_mean_size": 40.6, "mean_absolute_difference_in_changes_between_members_as_percent_of_their_mean_size": 27.7}, "ωB97M-V against r²SCAN+rVV10": {"on_each_member's_sign": {"agree": 2, "disagree": 0}, "on_each_pair's_order": {"agree": 1, "disagree": 0}, "mean_difference": 0.0, "mean_absolute_difference_as_percent_of_the_mean_size": 31.7, "mean_absolute_difference_in_changes_between_members_as_percent_of_their_mean_size": 31.7}, "RPBE against r²SCAN+rVV10": {"on_each_member's_sign": {"agree": 2, "disagree": 1}, "on_each_pair's_order": {"agree": 0, "disagree": 3}, "mean_difference": 1.99, "mean_absolute_difference_as_percent_of_the_mean_size": 449.6, "mean_absolute_difference_in_changes_between_members_as_percent_of_their_mean_size": 174.3}}}, {"quantity": "the adsorption energy, in eV", "methods_and_checks": [{"for": ["Cp", "iPr-amd"], "about": "Plane-wave PAW DFT on slabs in the DFT code, with no zero-point terms. A learned potential proposed the structures, r²SCAN+rVV10 converged them, and any other method is a single point on those. This sort of step missed our check against measurements. Against 4 measured apparent activation energies, of silanes with silica's OH and of water with Al–CH₃, with zero-point terms added, r²SCAN+rVV10 was off by 0.27 eV on average (31% of their mean size), and too low in 2. On the same structures the error was 0.26 eV (30%) in HSE06-D3(BJ), 0.28 eV (33%) in rev-vdW-DF2, 0.48 eV (56%) in RPBE. Of 5 differences over 0.3 eV between those cases, r²SCAN+rVV10 had the right sign in 3, and was off by 0.45 eV (55%) on average. One reference was measured in supercritical CO₂, and one is our slope through two measured rates. No barrier of a metal precursor, or on a nitride, was checked. As a rough test of energies, one molecule's ligand exchanges in r²SCAN+rVV10 released this share of a whole cycle's measured heat, which includes the film's condensation: 72% for Al₂O₃. RPBE has no dispersion term, so can put a state that dispersion binds, as it does a large adsorbed molecule, far too high. The methods' agreement is therefore also counted without it."}, {"for": ["EtCp"], "about": "Plane-wave PAW DFT on slabs in the DFT code, with no zero-point terms. A learned potential proposed the structures, r²SCAN+rVV10 converged them, and any other method is a single point on those. This sort of step missed our check against measurements. Against 4 measured apparent activation energies, of silanes with silica's OH and of water with Al–CH₃, with zero-point terms added, r²SCAN+rVV10 was off by 0.27 eV on average (31% of their mean size), and too low in 2. On the same structures the error was 0.26 eV (30%) in HSE06-D3(BJ), 0.28 eV (33%) in rev-vdW-DF2, 0.48 eV (56%) in RPBE. Of 5 differences over 0.3 eV between those cases, r²SCAN+rVV10 had the right sign in 3, and was off by 0.45 eV (55%) on average. One reference was measured in supercritical CO₂, and one is our slope through two measured rates. No barrier of a metal precursor, or on a nitride, was checked. As a rough test of energies, one molecule's ligand exchanges in r²SCAN+rVV10 released this share of a whole cycle's measured heat, which includes the film's condensation: 72% for Al₂O₃. RPBE has no dispersion term, so can put a state that dispersion binds, as it does a large adsorbed molecule, far too high. The methods' agreement is therefore also counted without it. A value “on a cluster” is a hybrid's on the slab, corrected to the named method on a cluster that is cut from it, and so isn't independent of that hybrid's."}], "members": [{"member": "Cp", "r²SCAN+rVV10": -0.86, "HSE06-D3(BJ)": -1.04, "rev-vdW-DF2": -0.68, "RPBE": 0.52, "ωB97M-V": -0.87}, {"member": "EtCp", "note": "Its value was withheld."}, {"member": "iPr-amd", "note": "Its own record lists a doubt. Its path starts with a bond already parted, so its barrier may be only a later part's.", "r²SCAN+rVV10": -1.04, "HSE06-D3(BJ)": -1.16, "rev-vdW-DF2": -0.7, "RPBE": 1.51, "ωB97M-V": -1.28}], "agreement": {"margin": 0.03, "all methods but RPBE": {"on_each_member's_sign": {"agree": 2, "disagree": 0}, "on_each_pair's_order": {"agree": 0, "disagree": 0, "too_close_to_tell": 1}}, "all methods": {"on_each_member's_sign": {"agree": 0, "disagree": 2}, "on_each_pair's_order": {"agree": 0, "disagree": 1}}, "HSE06-D3(BJ) against r²SCAN+rVV10": {"on_each_member's_sign": {"agree": 2, "disagree": 0}, "on_each_pair's_order": {"agree": 1, "disagree": 0}, "mean_difference": -0.15, "mean_absolute_difference_as_percent_of_the_mean_size": 15.8, "mean_absolute_difference_in_changes_between_members_as_percent_of_their_mean_size": 33.3}, "rev-vdW-DF2 against r²SCAN+rVV10": {"on_each_member's_sign": {"agree": 2, "disagree": 0}, "on_each_pair's_order": {"agree": 0, "disagree": 0, "too_close_to_tell": 1}, "mean_difference": 0.26, "mean_absolute_difference_as_percent_of_the_mean_size": 27.4, "mean_absolute_difference_in_changes_between_members_as_percent_of_their_mean_size": 88.9}, "ωB97M-V against r²SCAN+rVV10": {"on_each_member's_sign": {"agree": 2, "disagree": 0}, "on_each_pair's_order": {"agree": 1, "disagree": 0}, "mean_difference": -0.125, "mean_absolute_difference_as_percent_of_the_mean_size": 13.2, "mean_absolute_difference_in_changes_between_members_as_percent_of_their_mean_size": 127.8}, "RPBE against r²SCAN+rVV10": {"on_each_member's_sign": {"agree": 0, "disagree": 2}, "on_each_pair's_order": {"agree": 0, "disagree": 1}, "mean_difference": 1.96, "mean_absolute_difference_as_percent_of_the_mean_size": 206.8, "mean_absolute_difference_in_changes_between_members_as_percent_of_their_mean_size": 650.0}}}, {"quantity": "the reaction energy, in eV", "methods_and_checks": [{"for": ["Cp", "iPr-amd"], "about": "Plane-wave PAW DFT on slabs in the DFT code, with no zero-point terms. A learned potential proposed the structures, r²SCAN+rVV10 converged them, and any other method is a single point on those. This sort of step missed our check against measurements. Against 4 measured apparent activation energies, of silanes with silica's OH and of water with Al–CH₃, with zero-point terms added, r²SCAN+rVV10 was off by 0.27 eV on average (31% of their mean size), and too low in 2. On the same structures the error was 0.26 eV (30%) in HSE06-D3(BJ), 0.28 eV (33%) in rev-vdW-DF2, 0.48 eV (56%) in RPBE. Of 5 differences over 0.3 eV between those cases, r²SCAN+rVV10 had the right sign in 3, and was off by 0.45 eV (55%) on average. One reference was measured in supercritical CO₂, and one is our slope through two measured rates. No barrier of a metal precursor, or on a nitride, was checked. As a rough test of energies, one molecule's ligand exchanges in r²SCAN+rVV10 released this share of a whole cycle's measured heat, which includes the film's condensation: 72% for Al₂O₃. RPBE has no dispersion term, so can put a state that dispersion binds, as it does a large adsorbed molecule, far too high. The methods' agreement is therefore also counted without it."}, {"for": ["EtCp"], "about": "Plane-wave PAW DFT on slabs in the DFT code, with no zero-point terms. A learned potential proposed the structures, r²SCAN+rVV10 converged them, and any other method is a single point on those. This sort of step missed our check against measurements. Against 4 measured apparent activation energies, of silanes with silica's OH and of water with Al–CH₃, with zero-point terms added, r²SCAN+rVV10 was off by 0.27 eV on average (31% of their mean size), and too low in 2. On the same structures the error was 0.26 eV (30%) in HSE06-D3(BJ), 0.28 eV (33%) in rev-vdW-DF2, 0.48 eV (56%) in RPBE. Of 5 differences over 0.3 eV between those cases, r²SCAN+rVV10 had the right sign in 3, and was off by 0.45 eV (55%) on average. One reference was measured in supercritical CO₂, and one is our slope through two measured rates. No barrier of a metal precursor, or on a nitride, was checked. As a rough test of energies, one molecule's ligand exchanges in r²SCAN+rVV10 released this share of a whole cycle's measured heat, which includes the film's condensation: 72% for Al₂O₃. RPBE has no dispersion term, so can put a state that dispersion binds, as it does a large adsorbed molecule, far too high. The methods' agreement is therefore also counted without it. A value “on a cluster” is a hybrid's on the slab, corrected to the named method on a cluster that is cut from it, and so isn't independent of that hybrid's."}], "members": [{"member": "Cp", "r²SCAN+rVV10": -0.24, "HSE06-D3(BJ)": -0.52, "rev-vdW-DF2": -0.18, "RPBE": 0.4, "ωB97M-V": -0.27}, {"member": "EtCp", "note": "Its own record lists a doubt.", "r²SCAN+rVV10": -0.34, "HSE06-D3(BJ)": -0.64, "rev-vdW-DF2": -0.24, "RPBE": 0.36}, {"member": "iPr-amd", "note": "Its own record lists a doubt. In RPBE another of its products lies lower. Its path starts with a bond already parted, so its barrier may be only a later part's.", "r²SCAN+rVV10": -0.08, "HSE06-D3(BJ)": -0.27, "rev-vdW-DF2": 0.15, "RPBE": 1.16, "ωB97M-V": -0.21}], "agreement": {"margin": 0.03, "all methods but RPBE": {"on_each_member's_sign": {"agree": 2, "disagree": 1}, "on_each_pair's_order": {"agree": 3, "disagree": 0}}, "all methods": {"on_each_member's_sign": {"agree": 0, "disagree": 3}, "on_each_pair's_order": {"agree": 3, "disagree": 0}}, "HSE06-D3(BJ) against r²SCAN+rVV10": {"on_each_member's_sign": {"agree": 3, "disagree": 0}, "on_each_pair's_order": {"agree": 3, "disagree": 0}, "mean_difference": -0.257, "mean_absolute_difference_as_percent_of_the_mean_size": 116.7, "mean_absolute_difference_in_changes_between_members_as_percent_of_their_mean_size": 42.3}, "rev-vdW-DF2 against r²SCAN+rVV10": {"on_each_member's_sign": {"agree": 2, "disagree": 1}, "on_each_pair's_order": {"agree": 3, "disagree": 0}, "mean_difference": 0.13, "mean_absolute_difference_as_percent_of_the_mean_size": 59.1, "mean_absolute_difference_in_changes_between_members_as_percent_of_their_mean_size": 65.4}, "ωB97M-V against r²SCAN+rVV10": {"on_each_member's_sign": {"agree": 2, "disagree": 0}, "on_each_pair's_order": {"agree": 1, "disagree": 0}, "mean_difference": -0.08, "mean_absolute_difference_as_percent_of_the_mean_size": 50.0, "mean_absolute_difference_in_changes_between_members_as_percent_of_their_mean_size": 62.5}, "RPBE against r²SCAN+rVV10": {"on_each_member's_sign": {"agree": 0, "disagree": 3}, "on_each_pair's_order": {"agree": 3, "disagree": 0}, "mean_difference": 0.86, "mean_absolute_difference_as_percent_of_the_mean_size": 390.9, "mean_absolute_difference_in_changes_between_members_as_percent_of_their_mean_size": 230.8}}}]}